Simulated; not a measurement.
{"formula": "K3LiZn2F8", "space_group": "P-3m1", "property": "band gap", "method": {"name": "HSE06, without phonons or spin–orbit coupling, but for the values that name the coupling", "program": "dft"}, "structure": {"cell": {"a": 5.688, "c": 7.429}, "sites": [["K", "1a", 0, 0, 0], ["K", "2d", "1/3", "2/3", 0.3729], ["Li", "1b", 0, 0, 0.5], ["Zn", "2d", "1/3", "2/3", 0.7919], ["F", "2d", "1/3", "2/3", 0.0401], ["F", "6i", 0.1623, 0.8377, 0.6721]], "relaxed_in": "r²SCAN", "starting_structure": "a calculated one from the Alexandria database"}, "values": {"band_gap_eV": 7.16, "gap_type": "direct", "valence_top_at": "Γ", "conduction_bottom_at": "Γ", "least_direct_gap_eV": 7.16, "band_gap_with_spin_orbit_eV": 7.15}, "ground_state": {"method": "r²SCAN", "program": "dft", "energy_above_hull_meV_per_atom": 95, "band_gap_eV": 5.57, "magnetic_order": "none"}, "notes_on_the_results": {"notes": ["The gap with spin–orbit coupling is HSE06's, less the 0.01 eV that the coupling takes from the gap in r²SCAN on this structure."], "on_the_method": {"known_error": "In our tests on 19 halides to which it gave over 6 eV, HSE06 was 2 eV narrower than the measured gap on average."}}, "run_times": {"this_property": ["HSE06 single point with band energies (14 atoms, 36 k-points, bands at 4 k-points): 30 s on 16 vCPUs (Intel Xeon).", "r²SCAN+SOC single point with band energies (14 atoms, 48 k-points, with a search for the band edges over many further k-points): 18 s on 16 vCPUs (Intel Xeon).", "Together these used 13 vCPU-minutes.", "Of these, the runs added for a study of the band edges with spin–orbit coupling (methods run: r²SCAN+SOC) used 4.8 vCPU-minutes.", "A calculation may also rest on runs that weren't added for it."]}}